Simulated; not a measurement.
{"formula": "Na2Ag2PaTe4", "space_group": "C2/m", "property": "relaxed structure and formation energy", "method": {"name": "r²SCAN+rVV10", "program": "dft", "known_error": "On compounds of Pa to Cm in our tests, with or without rVV10, it missed over 50 measured formation enthalpies by 0.07 to 0.08 eV per atom and 147 volumes by 2.2% on average. Its competing phases and elements may have used any of our builds. Put on one zero, their energies agreed within 0.13 meV per atom in nine of ten, but about one magnetic run in fifty ended in another state."}, "notes": ["The values with spin–orbit coupling rest on a further run, with no atom moved and the spins started along c. All the others leave it out. With Pa to Cm we haven't tested the coupling's effect on the formation energy against measurement, and it can differ much between functionals and between programs.", "The hull is built from a list of measured and predicted phases of these elements, in the same method. Most of those were relaxed by a learned potential and then loosely by DFT, which in a few left the potential's cell as it was.", "In our tests the cohesive energies of 22 transition metals missed by 0.4 eV per atom on average, and a compound carries its elements' errors in proportion.", "In our tests the cohesive energies of Th to Cm missed by up to 1 eV per atom.", "A label such as Te1 counts that element's sites, in the structure's order.", "The formation energy is relative to bcc Na, fcc Ag, tetragonal Pa and trigonal Te.", "Our list of phases has no other structure of this formula, so none was compared.", "Few compounds of Pa have been made, so a missing competing phase is likelier than usual.", "A partly filled 5f shell has several states in r²SCAN, and a calculation can end in one that is up to 0.1 eV per atom above the lowest, with another gap and another ranking of the magnetic orders.", "The moments on protactinium are the spins alone, without the orbital moment, which opposes the spin and is usually as large or larger. The real moments on protactinium, and their order, may be quite different, or they may vanish.", "Protactinium has no stable isotope, so this crystal is radioactive.", "Its gap is called direct or indirect in the zone of the magnetic cell, which is twice as large as the crystal's primitive cell and folds its bands.", "With moments on an open 5f shell, the gap in r²SCAN+rVV10 was typically one to two thirds of HSE06's in our tests, both without spin–orbit coupling, which may narrow them.", "With spin–orbit coupling a gap in r²SCAN+rVV10 is usually too narrow, so it needn't be nearer the real one than the gap without.", "r²SCAN+rVV10 can choose the wrong magnetic order, or give one to a crystal that really has none."], "caution": "Some of these results are doubtful; see the notes after them.", "structure": {"cell": {"a": 15.883, "b": 4.419, "c": 8.164, "beta": 115.02}, "sites": [["Na", "4i", 0.1337, 0, 0.5703], ["Ag", "4i", 0.3118, 0, 0.002], ["Pa", "2a", 0, 0, 0], ["Te", "4i", 0.2126, 0, 0.2338], ["Te", "4i", 0.5034, 0, 0.7368]], "relaxed_in": "r²SCAN+rVV10", "before_relaxation": {"source": "a calculated one from the Alexandria database", "space_group": "C2/m", "cell": {"a": 16.057, "b": 4.412, "c": 8.252, "beta": 114.97}, "sites": [["Na", "4i", 0.132, 0, 0.5826], ["Ag", "4i", 0.3164, 0, 0.0101], ["Pa", "2a", 0, 0, 0], ["Te", "4i", 0.2102, 0, 0.2292], ["Te", "4i", 0.4996, 0, 0.735]]}}, "values": {"formation_energy_eV_per_atom": -0.8, "energy_above_hull_meV_per_atom": 7, "cohesive_energy_eV_per_atom": 3.63, "band_gap_eV": 0.68, "gap_is_direct": true, "least_direct_gap_eV": 0.68, "density_g_per_cm3": 6.42, "volume_Å3_per_atom": 28.85, "magnetic_order": "antiferromagnetic", "kind_of_order_is_decided_in_this_method": true, "net_moment_μB_per_formula_unit": 0.0, "formation_energy_with_spin_orbit_eV_per_atom": -0.794, "band_gap_with_spin_orbit_eV": 0.51, "dimensions_of_bonding": 3, "is_polar": false, "nearest_neighbours_Å": {"Ag–Te": 2.81, "Pa–Te": 3.1, "Na–Te": 3.18}, "neighbours": {"Na": "7 Te at 3.18 to 3.66 Å and 1 Ag at 3.46 Å", "Ag": "4 Te (1 at 2.81, 2 at 2.85 and 1 at 2.93 Å), 2 Ag at 2.95 Å and 1 Na at 3.46 Å [AgTe₄ tetrahedron, angles 101 to 119°]", "Pa": "6 Te at 3.10 Å [PaTe₆ octahedron, angles 85 to 95°]", "Te1": "3 Ag (2 at 2.85 and 1 at 2.93 Å), 1 Pa at 3.10 Å and 3 Na (2 at 3.18 and 1 at 3.47 Å)", "Te2": "1 Ag at 2.81 Å, 2 Pa at 3.10 Å and 4 Na (2 at 3.36 and 2 at 3.66 Å)"}, "shortest_distances_of_other_pairs_Å": {"Ag–Pa": 3.72, "Na–Na": 3.9}, "lowest_mixture_of_other_formulas": [{"formula": "Na3PaTe4", "space_group": "P2/c", "share_of_atoms": 0.356, "formation_energy_eV_per_atom": -1.119, "structure_is_from": "Alexandria"}, {"formula": "Ag7PaTe6", "space_group": "R3", "share_of_atoms": 0.311, "formation_energy_eV_per_atom": -0.318, "structure_is_from": "Alexandria"}, {"formula": "Na2PaTe3", "space_group": "C2/m", "share_of_atoms": 0.267, "formation_energy_eV_per_atom": -1.164, "structure_is_from": "Alexandria"}, {"formula": "Ag", "share_of_atoms": 0.067}], "energy_above_that_mixture_meV_per_atom": 7}, "notes_on_the_results": {"notes": ["DFT reaches this structure both by itself and after a learned potential has taken the relaxation's first steps. No distortion of lower symmetry was looked for, except any that an order of spins or orbitals brings, so the crystal may be unstable against one.", "Through its 7 Te, Na shares faces with 3 Na and 1 Pa, edges with 4 Na, 3 Ag and 1 Pa, and corners with 7 Ag and 6 Pa. Through its 4 Te, Ag shares edges with 3 Na, 2 Ag and 2 Pa, and corners with 7 Na, 2 Ag (Ag–Te–Ag 102°) and 1 Pa. Through its 6 Te, Pa shares faces with 2 Na, edges with 2 Na, 4 Ag and 2 Pa, and corners with 12 Na and 2 Ag.", "Spin–orbit coupling changes the gap by at most a third, and on average narrows the direct gaps by under a third of the least one, so the bands are taken not to be inverted by it. Its band edges weren't searched for again with spin–orbit coupling, so its gap with that may be too wide."]}, "run_times": {"relaxation_and_ground_state": ["The learned potential PET-MAD, first guess at the structure, which DFT may not use (9 atoms): 11 s on 4 vCPUs (AMD EPYC).", "r²SCAN+rVV10 single point, 3 runs (9 atoms): from 29 s (135 k-points, light settings) to 47 s (48 k-points, spin-polarised) on 4 vCPUs (Intel Xeon), summing to 1.9 min.", "r²SCAN+rVV10 single point, 13 runs (spin-polarised): from 12 s (9 atoms, 144 k-points, light settings) to 4.3 min (36 atoms, 40 k-points, light settings) on 16 vCPUs (Intel Xeon), summing to 11 min.", "r²SCAN+rVV10 relaxation, 3 runs (spin-polarised): from 29 s (9 atoms, 60 k-points, 4 steps) to 63 s (18 atoms, 48 k-points, 6 steps) on 16 vCPUs, summing to 2.1 min.", "r²SCAN+rVV10 single point with band energies, 3 runs (18 atoms, spin-polarised): from 33 s (3×3×3 k-mesh, bands at 11 k-points) to 2.0 min (96 k-points, bands at 161 k-points) on 16 vCPUs (Intel Xeon), summing to 4.0 min.", "r²SCAN+rVV10+SOC single point with band energies (18 atoms, 3×3×3 k-mesh, bands at 11 k-points): 1.7 min on 16 vCPUs (Intel Xeon).", "Together these used 5.2 vCPU-hours."]}}